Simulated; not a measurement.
{"formula": "Y2InSe", "space_group": "R-3m", "property": "Bader charges", "method": {"name": "r²SCAN+rVV10, with Bader's analysis of the density", "program": "our DFT code", "known_error": "In our tests on over 100 crystals, our DFT code's and VASP's mean charges of an element differed by 0.01 e in the median, and by about 0.3 e at most, in perchlorates, where our DFT code's match a calculation with all the electrons."}, "notes": ["A Bader charge is not an oxidation state: in a salt it's usually smaller, and in an alloy it also counts how the atoms share the space.", "Our own script averages the atoms' charges, and gives any maximum of the density on a bond between two like atoms of a non-metal or metalloid to those atoms.", "Electrons between the atoms, as in an electride, count as an atom's unless the density has a maximum there."], "caution": "The crystal's structure or ground state is in some doubt; see the notes after the results.", "structure": {"cell": {"a": 3.96, "c": 23.247}, "sites": [["Y", "6c", 0, 0, 0.2418], ["In", "3a", 0, 0, 0], ["Se", "3b", 0, 0, 0.5]], "relaxed_in": "r²SCAN+rVV10", "starting_structure": "a calculated one from the Alexandria database"}, "values": {"mean_charges_e": {"Y": 1.61, "In": -1.63, "Se": -1.58}, "mean_basin_volumes_Å3": {"Y": 17.4, "In": 39.6, "Se": 30.9}}, "ground_state": {"method": "r²SCAN+rVV10", "program": "our DFT code", "energy_above_hull_meV_per_atom": 42, "magnetic_order": "none"}, "notes_on_the_results": {"notes": ["The remaining notes are on the crystal's structure and ground state.", "The crystal lies 42 meV per atom above another structure of this formula, one from Alexandria in space group Cmcm."]}, "run_times": {"this_property": ["Our DFT code, r²SCAN+rVV10 single point with Bader charges (4 atoms, 2,646 k-points): 24 s on 4 vCPUs (AMD EPYC)."]}}